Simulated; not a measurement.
{"formula": "NiPdSb", "space_group": "P4/nmm", "property": "electric field gradients and quadrupole couplings", "method": {"name": "r²SCAN", "program": "our DFT code", "known_error": "In our tests on 74 crystals, 83 quadrupole couplings of various elements lay typically 10% from the measured ones, and within 25% four times in five, though small ones can be far off."}, "notes": ["The gradients are for atoms at rest. Vzz is the tensor's principal value of largest size. A coupling is the size of eQVzz/h, for the isotope's tabulated quadrupole moment Q (Stone, IAEA, INDC(NDS)-0833, 2021).", "Spin–orbit coupling is left out, which can move the gradients at and beside Sb. In our tests it moved some heavy elements' by next to nothing, and Bi's in Bi₂Se₃ by over half.", "The gradient at Pd is what is left of large parts that cancel. In our repeats of gradients over 0.3 × 10²¹ V/m² that passed our other checks, our DFT code's and VASP's sizes differed by over a quarter at 3 of 36 sites of Pd and 12 of 55 of Pt.", "The gradient at Ni is less sure than the known error says. In our repeats of gradients over 0.3 × 10²¹ V/m² that passed our other checks, our DFT code's and VASP's sizes differed by over a quarter at 17 of 48 sites of Ni and 12 of 44 of Ir, against 4% of all others."], "caution": "Some of these results are doubtful; see the notes after them.", "structure": {"origin_choice": 2, "cell": {"a": 3.975, "c": 6.186}, "sites": [["Ni", "2a", 0.75, 0.25, 0], ["Pd", "2c", 0.25, 0.25, 0.3021], ["Sb", "2c", 0.25, 0.25, 0.7373]], "relaxed_in": "r²SCAN", "starting_structure": "a calculated one from the Alexandria database"}, "values": {"sites": {"Ni": {"Vzz_1e21_V_per_m2": 0.9, "asymmetry": 0.0, "isotope": "61Ni", "quadrupole_coupling_size_MHz": 3.54, "highest_NQR_line_MHz": 1.77}, "Pd": {"Vzz_1e21_V_per_m2": -2.01, "asymmetry": 0.0, "isotope": "105Pd", "quadrupole_coupling_size_MHz": 32.1, "highest_NQR_line_MHz": 9.62}, "Sb": {"Vzz_1e21_V_per_m2": -4.84, "asymmetry": 0.0, "Vzz_axis": "along c (towards a neighbouring Pd)", "isotope": "121Sb", "quadrupole_coupling_size_MHz": 63.5, "highest_NQR_line_MHz": 19.1}}}, "ground_state": {"method": "r²SCAN", "program": "our DFT code", "energy_above_hull_meV_per_atom": 47, "magnetic_order": "none"}, "notes_on_the_results": {"notes": ["By Löwdin's projections, Sb's p orbital along the axis of Vzz holds 1.20 electrons, and the two across it 1.15 each on average. These counts move charge from anions to cations, so they compare only between sites with like neighbours, and to about 0.03 electron. In our tests an imbalance of under 0.2 electron followed the gradient poorly.", "At Ni and Pd, a coarser mesh of k-points may change the gradient by up to a quarter, or by 0.04 × 10²¹ V/m² where it is small."]}, "run_times": {"this_property": ["Our DFT code, r²SCAN single point with electric field gradients (6 atoms, 4,046 k-points): 14 s on 16 vCPUs (AMD EPYC).", "Our DFT code, r²SCAN single point with electric field gradients (6 atoms, 1,792 k-points): 24 s on 4 vCPUs (AMD EPYC).", "Our DFT code, r²SCAN single point (6 atoms, 968 k-points): 23 s on 4 vCPUs (AMD EPYC).", "Together these used 6.9 vCPU-minutes."]}}